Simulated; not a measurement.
{"formula": "FeO", "space_group": "P2_1/m", "property": "sound speeds, the Debye temperature, and rough estimates of the thermal conductivity", "method": {"name": "Christoffel's equation for sound, starting from the crystal as relaxed in r²SCAN+D3", "program": "dft", "in_general": "The elastic constants, from strained cells in the ground state's own method, give the speeds and the Debye temperature. Cahill's model gives the conductivity of a glass, and Slack's formula a rough one for the crystal, with no scattering calculated and the anharmonicity guessed from Poisson's ratio. In our test on 51 measured crystals, with r²SCAN's elastic constants, Slack's was typically off by a factor of 2.6, either way. The ground state's own program gives the stresses. Our own scripts fit the elastic constants to them, and apply the published formulas.", "caveats": ["The ground state's runs didn't search the filling of the open d or f shell, so a state of lower energy, perhaps with a gap, may have been missed.", "Real wüstite lacks some of its Fe. This is ideal FeO, starting from the slightly rhombohedral cell that was measured at 10 K."]}, "caution": "Some of these results are doubtful; see the notes after them.", "values": {"longitudinal_sound_speed_of_a_polycrystal_in_km/s": null, "shear_sound_speed_of_a_polycrystal_in_km/s": null, "Debye_mean_of_the_sound_speeds_in_km/s": null, "highest_sound_speed_in_any_direction_in_km/s": null, "lowest_sound_speed_in_any_direction_in_km/s": null, "acoustic_impedance_of_a_polycrystal_in_MRayl": null, "Debye_temperature_from_the_elastic_constants_in_K": null, "least_lattice_thermal_conductivity_at_300_K_by_Cahill's_model_in_W/(m_K)": null, "lattice_thermal_conductivity_at_300_K_by_Slack's_formula_in_W/(m_K)": null}, "structure": {"cell": {"a": 3.013, "b": 2.927, "c": 4.333, "beta": 96.59}, "sites": [["Fe", "2e", 0.1987, 0.25, 0.2149], ["O", "2e", 0.2871, 0.25, 0.7272]], "relaxed_in": "r²SCAN+D3", "starting_structure": "a measured one from the Crystallography Open Database"}, "notes_on_the_results": {"notes": ["Sound, from the elastic constants by the DFT code's r²SCAN+D3: not settled. A strained cell lies 3.2 meV per atom lower than it would if its stress were linear in the strain, so the stresses give no reliable elastic constants. That can happen where a strain lets an open shell's orbitals or spins settle into another state, or where the crystal is near an instability."]}, "run_times": {"this_calculation": ["r²SCAN+D3 relaxation in a fixed cell for the elastic constants, 9 runs (8 atoms, 4,048 k-points, spin-polarised): from 88 s (3 steps) to 17 min (6 steps) on 16 vCPUs, summing to 57 min.", "r²SCAN+D3 single point for the elastic constants (8 atoms, 4,048 k-points, spin-polarised): 80 s on 16 vCPUs (Intel Xeon).", "Together these used 15 vCPU-hours."]}}